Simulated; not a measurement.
{"formula": "Y8Te", "space_group": "P-62m", "property": "orbital make-up of the electronic states", "method": {"name": "r²SCAN, with Löwdin's projections of the states", "program": "our DFT code", "known_error": "In our tests on 61 crystals, our DFT code and VASP agreed within 0.05 eV on a centre and 1 point on a share nine times in ten, but another choice of orbitals often changes a share by 10 to 60% of itself, and typically moves a centre by 0.1 eV, or by 0.3 for an early metal's d and 0.7 for a metal's p."}, "notes": ["Our DFT code projects the states on free atoms' orbitals, made orthogonal by Löwdin's method, and our own script averages over energy, so counts and shares are approximate.", "The values leave out spin–orbit coupling."], "caution": "The crystal's structure or ground state is in some doubt; see the notes after the results.", "values": {"filled_shells": null, "shares_at_the_fermi_level_percent": null}, "structure": {"cell": {"a": 9.306, "c": 3.854}, "sites": [["Y", "2c", "1/3", "2/3", 0], ["Y", "3f", 0.2682, 0, 0], ["Y", "3g", 0.6104, 0, 0.5], ["Te", "1b", 0, 0, 0.5]], "relaxed_in": "r²SCAN", "starting_structure": "a calculated one from the Open Quantum Materials Database"}, "ground_state": {"method": "r²SCAN", "program": "our DFT code", "energy_above_hull_meV_per_atom": 16, "magnetic_order": "antiferromagnetic"}, "notes_on_the_results": {"notes": ["A run for this analysis departs from the ground state's: a moment differs by 0.23 μB. So one of the two isn't converged, or they are in different states. For that reason its figures, which follow, don't count as the crystal's values. Filled states per atom, of the shells that this analysis covers, with their centre, and in brackets their mean energies around the 10% and the 90% mark: Y 4d, 2.0 electrons at −0.95 eV (−2.87 to −0.19); Te 5s, 1.6 electrons at −12.53 eV (−12.80 to −11.44); Te 5p, 4.5 electrons at −4.31 eV (−5.20 to −2.26). Energies are from the Fermi level, and states are counted down to −17 eV. A shell may have gaps between its marks, and a little weight in a distant band can pull either one far out. The d shell of Y is wide enough to take in part of its neighbours' states, so its count can be too high.", "A run for this analysis departs from the ground state's: a moment differs by 0.23 μB. So one of the two isn't converged, or they are in different states. For that reason its figures, which follow, don't count as the crystal's values. States at the Fermi level, per eV and per atom of each element: Y 4d 0.856, Te 5s 0.009 and Te 5p 0.084. So the states there are 88% Y 4d, 1% Te 5p and 10% in other orbitals. The d shell of Y is wide enough to take in part of its neighbours' states, so its share can be too high. All the states, of both spins, per eV and atom: 0.861 at the Fermi level. Below it they average 1.188 over 0.3 eV and 1.173 over 1.5 eV, and above it 1.215 and 1.168. Within 1.5 eV of the Fermi level, and averaged over about 0.1 eV, that density is highest (1.98) at the upper end of that range. It is lowest (0.75) at +0.60 eV.", "The remaining notes are on the crystal's structure and ground state.", "DFT often gives a metal weak moments that the real one lacks, so this one's may not be real."]}, "run_times": {"this_property": ["Our DFT code, r²SCAN single point with density of states, 4 runs (9 atoms, 1,088-point k-mesh for the density of states, spin-polarised): from 86 s (225 k-points) to 2.7 min (686 k-points) on 16 vCPUs (AMD EPYC), summing to 8.3 min."]}}